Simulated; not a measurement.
{"formula": "Fe2Pd9Au", "space_group": "P4/mmm", "property": "magnetic ground state among collinear orders", "method": {"name": "r²SCAN", "program": "dft", "known_error": "On metals of V to Ni other than oxides and halides in our tests, it told rightly whether a magnet has a net moment or is an antiferromagnet in 82 of 96, made strong magnets' net moments 14% too large on average, and gave moments to 13 of 22 that have no magnetic order. Its competing phases and elements may have used any of our builds. Put on one zero, their energies agreed within 0.13 meV per atom in nine of ten, but about one magnetic run in fifty ended in another state."}, "notes": ["The moments are spins alone, and a site's is that within a sphere whose radius is about 0.4 of its atom's shortest bond.", "A label such as Pd1 counts that element's sites, in the structure's order.", "The values with spin–orbit coupling rest on a further run, with no atom moved and the spins started along c. All the others leave it out.", "Moments that are too large can reverse the polarisation's sign, as they do in iron.", "r²SCAN puts the magnetic metals Cr, Fe and Co too low in energy beside many of their compounds, so one that has been made can seem unstable, most of all where that element is among its competing phases.", "In our tests r²SCAN made most magnetic metals' net moments too large, a few by over half. A weak moment can be several times too large, and even a large one may not be real."], "caution": "Some of these results are doubtful; see the notes after them.", "structure": {"cell": {"a": 3.905, "c": 11.625}, "sites": [["Fe", "2g", 0, 0, 0.3328], ["Pd", "1c", 0.5, 0.5, 0], ["Pd", "2e", 0, 0.5, 0.5], ["Pd", "2h", 0.5, 0.5, 0.3382], ["Pd", "4i", 0, 0.5, 0.1772], ["Au", "1a", 0, 0, 0]], "relaxed_in": "r²SCAN", "starting_structure": "a calculated one from the Alexandria database"}, "values": {"magnetic_order": "ferromagnetic", "kind_of_order_is_decided_in_this_method": true, "net_moment_μB_per_formula_unit": 9.67, "magnetisation_T": 0.64, "site_moments_μB": {"Fe": 3.56, "Pd1": 0.23, "Pd2": 0.36, "Pd3": 0.36, "Pd4": 0.32}, "spin_polarisation_at_fermi_level_percent": -54, "with_spin_orbit": {"sizes_of_spin_moments_μB": {"Fe": 3.55, "Pd": {"from": 0.21, "to": 0.34}}, "net_spin_moment_μB_per_formula_unit": 9.47}, "without_it_on_the_same_k_points": {"sizes_of_spin_moments_μB": {"Fe": 3.55, "Pd": {"from": 0.21, "to": 0.35}}, "net_spin_moment_μB_per_formula_unit": 9.52}, "list_of_orders": [{"order": "parallel spins", "energy_meV_per_magnetic_atom": 0}, {"order": "spins opposed in none of the Fe–Fe pairs at 3.90 Å, none at 5.52 Å and all at 7.75 Å", "energy_meV_per_magnetic_atom": 15.1}, {"order": "spins opposed in 1/5 of the Fe–Fe pairs at 3.90 Å, half at 5.52 Å and none at 7.75 Å", "energy_meV_per_magnetic_atom": 55}, {"order": "spins opposed in 1/5 of the Fe–Fe pairs at 3.90 Å, 3/8 at 5.52 Å and none at 7.75 Å", "energy_meV_per_magnetic_atom": 83}, {"order": "spins opposed in all of the Fe–Fe pairs at 3.90 Å, none at 5.52 Å and none at 7.75 Å", "energy_meV_per_magnetic_atom": 194}]}, "ground_state": {"method": "r²SCAN", "program": "dft", "energy_above_hull_meV_per_atom": 5}, "notes_on_the_results": {"notes": ["By their coarse meshes of k-points, the list's energies can be several meV off.", "The polarisation is averaged over about 0.1 eV, and is negative since it favours the minority spin.", "This is the lowest state found from 15 collinear starts. The list's distances and energies, per Fe, are from rougher runs with fewer k-points, on the structure relaxed from parallel spins. With the two compared states relaxed and with the full k-points, the best other state lies 24 meV per Fe higher. The list leaves out further states, from +96 up."]}}